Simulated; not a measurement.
{"formula": "LaSb5O12", "space_group": "R-3m", "property": "point defect", "of": {"defect": "Cl on O's site", "site": ["O", "18h", 0.1316, 0.8684, 0.7167]}, "method": {"name": "DD-RSH-CAM supercell at one k-point, with the atoms held where r²SCAN left them after a search in PBEsol, and corrected for its size", "program": "VASP 6.6.1, with our DFT code for the band gap and the permittivities, and pydefect 0.10.1 for the correction", "known_error": "Seventeen donors' levels were 0.19 eV from measured ones on average, but the six deeper than 0.1 eV were 0.4 off and the worst 1.7."}, "notes": ["Charges from +1 to −1 were calculated, in a supercell of 72 atoms whose images lie 10.1 Å apart. There, at one mean-value k-point, away from Γ, VASP relaxed nine defect structures with PBEsol, and then, with r²SCAN, the best at each charge that the defect held. A relaxation stops, often at its first step in the second functional, once it is predicted to gain under 4 meV more in the first or 8 meV in the second, and that gain is counted. One that runs out of steps may have up to 50 meV left. The size correction (after Kumagai and Oba) uses a static permittivity of 11.0 to 12.7 by axis. Of two sites it is on the one that is lowest at a charge of +1, by 0.45 eV in PBEsol. Its other charges were started only there, and on another site its levels may differ.", "VASP then ran DD-RSH-CAM on three of the defect's structures and on the perfect cell, with the atoms held. Those are the states that were stable in r²SCAN or might become so, and the hybrid hasn't tested any other charge. The valence-band top is the perfect cell's highest level, moved by r²SCAN's step from its k-point to the true top, and the gap of 5.8 eV is DD-RSH-CAM's by our DFT code. These values leave out spin–orbit coupling, which hardly changes the ground state's gap. DD-RSH-CAM's share of exact exchange falls from 100% at short range to 24% at long range, which is the inverse of the crystal's electronic permittivity, and is half way between at 0.3 Å.", "Only the nearest neighbours are listed, so longer bonds may be left out.", "In our tests on nine oxides of Zn, Cd or main-group metals, DD-RSH-CAM's gap was always wider than the measured one, by 0.7 eV on average. So this gap may be too wide, and levels may lie nearer one edge or both than is given.", "The remaining notes are on the crystal's structure and ground state.", "The gap in r²SCAN is typically 20 to 30% too narrow, by our tests."], "caution": "Some of these results are doubtful; see the notes after them.", "structure": {"cell": {"a": 7.306, "c": 16.551}, "sites": [["La", "3a", 0, 0, 0], ["Sb", "6c", 0, 0, 0.3476], ["Sb", "9d", 0.5, 0, 0.5], ["O", "18h", 0.1247, 0.8753, 0.1338], ["O", "18h", 0.1316, 0.8684, 0.7167]], "relaxed_in": "r²SCAN", "starting_structure": "a measured one from the Crystallography Open Database"}, "values": {"host_band_gap_eV": 5.79, "stable_charges": [1, -1], "transition_levels": [{"charges": "+1/-1", "above_valence_band_eV": 4.26, "below_conduction_band_eV": 1.53}]}, "ground_state": {"method": "r²SCAN", "program": "our DFT code", "energy_above_hull_meV_per_atom": 0, "magnetic_order": "none"}, "notes_on_the_results": {"notes": ["As the Fermi level rises through the gap, the defect's charge goes from +1 to −1. (+1/−1) lies 4.26 eV above the valence-band top and 1.53 eV below the conduction-band bottom. It takes more than one electron at once (negative U), and there the charge 0 lies 0.28 eV higher.", "Counting from the valence-band top, the study from r²SCAN's energies, in HSE06's gap of 4.7 eV, has (+1/−1) at 3.45 eV. That puts (+1/−1) 1.25 eV below HSE06's conduction-band bottom.", "At a charge of +1, it has 2 Sb at 2.47 to 2.63 Å, 6 O at 2.90 to 3.01 Å and 1 La at 2.91 Å, where O had 2 Sb at 1.98 Å, 5 O at 2.63 to 3.04 Å and 1 La at 2.68 Å, and lies 0.4 Å off the site, and one Sb atom has moved 0.9 Å away from the defect's site. At a charge of −1, it has 1 Sb at 2.36 Å and 2 O at 2.60 to 2.77 Å, where O had 2 Sb at 1.98 Å (of which 1 Sb is now 3.06 Å away), and lies 1.3 Å off the site, and one Sb atom has moved 1.0 Å away from the defect's site.", "At a charge of −1, DD-RSH-CAM leaves a force of 1.0 eV/Å, net of any in the perfect cell, on an atom, so that state might gain up to some tenths of an eV by relaxing."]}, "run_times": {"this_property": ["Our DFT code, r²SCAN DFPT permittivity and Born charges with their ground state (18 atoms, 50 k-points, further k-points of its own for the field's response): 13 s on 16 vCPUs (AMD EPYC).", "Our DFT code, RPA@r²SCAN dielectric matrix at one q-point with its ground state (18 atoms, 4 k-points, 1,064 empty bands, 150 eV screening cutoff): 23 s on 16 vCPUs (AMD EPYC).", "Our DFT code, DD-RSH-CAM single point (18 atoms, 3×3×3 k-mesh): 33 s on 16 vCPUs (AMD EPYC).", "Our DFT code, DD-RSH-CAM's screened stand-in single point with band energies (18 atoms, 3×3×3 k-mesh, bands at 5 k-points): 62 s on 16 vCPUs (AMD EPYC).", "Our DFT code, r²SCAN single point (18 atoms, 50 k-points): 13 s on 4 vCPUs (Intel Xeon).", "Our DFT code, HSE06 single point with band energies (18 atoms, 3×3×3 k-mesh, bands at 5 k-points): 63 s on 16 vCPUs (AMD EPYC).", "Our DFT code, r²SCAN single point with band energies (18 atoms, 80 k-points, bands at 4 k-points): 18 s on 4 vCPUs (Intel Xeon).", "Our DFT code, r²SCAN DFPT Γ-point phonons, permittivity and Born charges with their ground state (18 atoms, 50 k-points, further k-points of its own for the field's response): 37 s on 16 vCPUs (AMD EPYC).", "pydefect, finite-size charge corrections, 10 runs: 2 to 3 s each on 4 vCPUs (AMD EPYC), summing to 26 s.", "Its runs, timed or not, include those on the perfect crystal, and the semilocal search for the defect's structures."]}}